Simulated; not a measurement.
{"molecule": "IrOF4", "what": "How tetrafluorooxoiridium ionises, takes up an electron and breaks into ions, in the gas", "formula": "F4IrO", "about": "Each species is calculated as one molecule in vacuum, in its lowest form found. Molecules are chosen to fill series, and some have never been made.", "series": ["The ions of MOF4, in the gas", "The ions of Ir(O)X4, in the gas", "The ions of IrOFₙ, in the gas", "Ions by the loss of O from MOF4, in the gas", "Ions by the loss of O from Ir(O)X4, in the gas", "Ions by the loss of O from IrOFₙ, in the gas", "Ions by the loss of F from MOF4, in the gas", "Ions by the loss of X from Ir(O)X4, in the gas", "Ions by the loss of F from IrOFₙ, in the gas"], "method": {"program": "PySCF 2.15.1, with density fitting. Our own code converges most of its orbitals, by direct minimisation, moves the atoms, and does some of its sums in a faster order.", "structures": "Relaxed in ωB97X-D3(BJ) and def2-TZVP (def2-SVP on C and H past 12 atoms), with core potentials beyond Kr, and with diffuse s and p functions for an anion. Differences of its forces gave the harmonic vibrations. Hirshfeld's charges and spins rest on spherical, spin-restricted Hartree–Fock atoms in their ground configurations, with fractional fillings.", "search": "A neutral's shapes, conformers and spins were searched with the learned potential OrbMol-v2, and then with DFT. Each ion was relaxed in its likely spins, first in def2-SVP, from the neutral's structure, from forms that the potential proposed and, with up to 8 atoms, from stretched and bent ones. It's the lowest form that any start reached, even if its bonds changed. Other isomers weren't searched for, and may lie lower.", "energies": "Differences of single points on those structures, with all electrons and scalar relativity (X2C), in x2c-TZVPPall with diffuse s, p and d functions (on H, x2c-TZVPall with a diffuse s). Each electronic state is the lowest found in ωB97X-D3(BJ), and the other methods start from it. Open shells are unrestricted, and so is a singlet where that was found to lower it. The main method is ωB97M-V, whose VV10 term is added after convergence, and B2GP-PLYP is a double hybrid. Each species has the spin that is lowest in ωB97M-V, unless all three other functionals put another lower. PBE0, and r²SCAN more so, tend to spread a hole or an extra electron too widely, which makes such ions too stable. An anion counts only if it holds its electron, in ωB97M-V and at its own structure, since the energy of one that doesn't depends on the basis.", "CCSD(T)": "On BHandHLYP's determinant of the same state, in x2c-QZVPPall with diffuse s to f functions (on H, x2c-TZVPPall with diffuse s and p). The empty orbitals are cut to the natural ones with fillings over about 10⁻⁴, and MP2 adds the rest. The valence is correlated, with the outer core of groups 1 to 12 and the filled d shell of groups 13 and 14. It isn't extrapolated to a complete basis.", "shared_terms": "Every method's value includes the same spin–orbit shift, from two-component X2C with Boettger's screening, in a split-valence basis, with 30% exact and 70% non-collinear Slater exchange, whose spin part is scaled where a transition metal's spin would otherwise change. In tests that scaling itself lowered a state by up to 0.14 eV (2% of an ionisation energy), and which states had it isn't recorded. The shift can also miss much of a degenerate level's lowering, which matters most in small radicals of heavy metals. Adiabatic values and thresholds are for 0 K, with the same unscaled zero-point energies. Vertical ones have none. An affinity is positive where the anion lies below the neutral.", "neutrals_whose_search_was_refined_in_PBE0-D3(BJ)_in_dft": ["IrF4"]}, "checks_against_measurements": ["On 24 measured vertical ionisation energies of transition metals' compounds (d⁰ and d¹⁰ halides and oxides, metallocenes and two carbonyls), ωB97M-V is off by a mean of 0.22 eV (2.3%), which passes the limit of 5% that was set beforehand, as do its trends. It had no case like this one, so this counts as unchecked.", "On 23 measured adiabatic ionisation energies of transition metals' compounds (small oxides, carbonyls, Cp compounds and three monofluorides), ωB97M-V is off by a mean of 0.22 eV (2.9%), which passes the limit of 5% that was set beforehand, as do its trends. It had no case like this one, so this counts as unchecked.", "On 36 measured adiabatic electron affinities of transition metals' compounds (mostly oxides and carbonyls, with only two halides), ωB97M-V is off by a mean of 0.20 eV (9.8%), which passes the limit of 12% that was set beforehand, as do its trends. It had no case like this one, so this counts as unchecked.", "On 14 measured vertical detachment energies (two thirds of them of metal halides' closed-shell anions), ωB97M-V is off by a mean of 0.13 eV (2.7%), but that is too few to judge. It gave no value for 1 more. Its mean signed error is -2.0%, and its largest is 0.22 eV. Its differences between related molecules are 17% off, and 5 of the 5 that are clearly not zero have the right sign. The other methods' mean errors are PBE0-D3(BJ) 11.1% on 14, r²SCAN-D4 15.0% on 14, B2GP-PLYP-D3(BJ) 5.4% on 14, CCSD(T) 1.2% on 14.", "On 16 measured thresholds of dissociative ionisation (of halomethanes, three hydrides and three carbonyls), ωB97M-V is off by a mean of 0.25 eV (2.1%), which passes the limit of 3% that was set beforehand, as do its trends. It had no case like this one, so this counts as unchecked.", "Vertical affinities and the other thresholds have no check of their own."], "check_of_the_search": "120 of these molecules, of up to 25 atoms, were drawn at random and calculated again from other starts, with twice the search. Of 63 main-group ones, 59 kept their ionisation energies and adiabatic affinity within 0.05 eV (about 0.5% of an ionisation energy), and in 1 a value changed by over 0.2 eV or only one search found the ion. Of 57 with a transition metal, 54 kept their ionisation energies and adiabatic affinity within 0.05 eV (about 0.5% of an ionisation energy), and in none a value changed by over 0.2 eV or only one search found the ion.", "check_in_a_second_code": "Psi4 1.11 repeated ωB97M-V's single points for 56 small molecules drawn at random, from its own first guess and with no search for the electronic state. Of 99 adiabatic ionisation energies and affinities, 88 agree within 0.02 eV (about 0.2% of an ionisation energy, or 1% of an affinity), and 9 differ by over 0.1 eV. In 8 of those Psi4's total energies are the higher, as they would be if it stopped in a higher state. The median difference is 0.3 meV. ", "doubts": ["Some of these results are doubtful; see the notes after them."], "ionisation": {"vertical_ionisation_energy": {"eV": {"ωB97M-V": 12.14, "PBE0-D3(BJ)": 11.89, "r²SCAN-D4": 11.33, "B2GP-PLYP-D3(BJ)": 11.28, "CCSD(T)": 11.66}, "agreement": "They agree on its sign, and span 0.86 eV (7% of ωB97M-V's).", "of_which_eV": {"spin–orbit": 0.01}}, "adiabatic_ionisation_energy": {"eV": {"ωB97M-V": 11.59, "PBE0-D3(BJ)": 11.39, "r²SCAN-D4": 11.01, "B2GP-PLYP-D3(BJ)": 11.08, "CCSD(T)": 11.36}, "agreement": "They agree on its sign, and span 0.58 eV (5% of ωB97M-V's).", "of_which_eV": {"zero-point": 0.04, "spin–orbit": 0.06}}, "the_ion's_relaxation_from_the_neutral's_structure_in_ωB97M-V_eV": -0.64, "the_orbital_that_is_emptied_in_ωB97M-V": {"percent_on": {"Ir 5d": 44, "O 2p": 33, "F 2p": 23}, "rms_radius_Å": 1.4, "without_that_electron_it_is_a": "singlet"}}, "attachment": {"vertical_electron_affinity": {"eV": {"ωB97M-V": 3.98, "PBE0-D3(BJ)": 3.72, "r²SCAN-D4": 3.3, "B2GP-PLYP-D3(BJ)": 3.66, "CCSD(T)": 3.81}, "agreement": "They agree on its sign, and span 0.68 eV (17% of ωB97M-V's).", "of_which_eV": {"spin–orbit": 0.2}}, "adiabatic_electron_affinity": {"eV": {"ωB97M-V": 4.64, "PBE0-D3(BJ)": 4.43, "r²SCAN-D4": 4.15, "B2GP-PLYP-D3(BJ)": 4.46, "CCSD(T)": 4.53}, "agreement": "They agree on its sign, and span 0.49 eV (11% of ωB97M-V's).", "of_which_eV": {"zero-point": 0.05, "spin–orbit": -0.02}}, "anion's_vertical_detachment_energy": {"eV": {"ωB97M-V": 5.19, "PBE0-D3(BJ)": 4.87, "r²SCAN-D4": 4.41, "B2GP-PLYP-D3(BJ)": 5.15, "CCSD(T)": 5.11}, "agreement": "They agree on its sign, and span 0.78 eV (15% of ωB97M-V's).", "of_which_eV": {"spin–orbit": -0.04}}, "the_ion's_relaxation_from_the_neutral's_structure_in_ωB97M-V_eV": -0.84, "the_extra_electron's_orbital_in_the_relaxed_anion_in_ωB97M-V": {"percent_on": {"Ir 5d": 65, "F 2p": 34}, "rms_radius_Å": 1.4, "without_that_electron_it_is_a": "quartet"}}, "breaking": {"a_threshold_is": "The least energy that an electron has to bring, for two parts at rest in their lowest forms. An ion can appear later than that, since no barrier or rate of breaking is calculated, and attachment happens only at the molecule's resonances, which aren't calculated either. A negative threshold means that the step gives out energy. To break a bond into neutrals or an ion pair, an electron usually has to excite the molecule first, which can take several eV more than the energy given. Only the breaks that are listed were calculated, and another, such as one within a ligand or the loss of H2 or HX, may need less.", "breaks": [{"parts": [{"species": "IrF4", "name": "iridium tetrafluoride", "spins": {"IrF4": "quartet", "IrF4⁺": "triplet", "IrF4⁻": "triplet"}, "in_ωB97M-V_eV": {"adiabatic ionisation energy": 12.26, "adiabatic electron affinity": 4.32}}, {"species": "O", "name": "oxygen atom", "spins": {"O": "triplet", "O⁺": "quartet", "O⁻": "doublet"}, "in_ωB97M-V_eV": {"adiabatic ionisation energy": 13.79, "adiabatic electron affinity": 1.47}}], "thresholds": [{"bond dissociation energy at 0 K": "IrOF4 → IrF4 + O", "eV": {"ωB97M-V": 2.44, "PBE0-D3(BJ)": 2.61, "r²SCAN-D4": 3.04, "B2GP-PLYP-D3(BJ)": 2.99, "CCSD(T)": 2.74}, "agreement": "They agree on its sign, and span 0.60 eV (25% of ωB97M-V's).", "of_which_eV": {"zero-point": -0.1, "spin–orbit": 0.09}}, {"dissociative ionisation": "e⁻ + IrOF4 → IrF4⁺ + O + 2 e⁻", "eV": {"ωB97M-V": 14.7, "PBE0-D3(BJ)": 14.62, "r²SCAN-D4": 14.65, "B2GP-PLYP-D3(BJ)": 14.89, "CCSD(T)": 14.89}, "agreement": "They agree on its sign, and span 0.27 eV (2% of ωB97M-V's).", "of_which_eV": {"zero-point": -0.07, "spin–orbit": -0.17}, "dissociation_energy_of_IrOF4⁺_into_these_in_ωB97M-V_eV": 3.11}, {"dissociative ionisation": "e⁻ + IrOF4 → IrF4 + O⁺ + 2 e⁻", "eV": {"ωB97M-V": 16.22, "PBE0-D3(BJ)": 16.43, "r²SCAN-D4": 16.73, "B2GP-PLYP-D3(BJ)": 16.63, "CCSD(T)": 16.25}, "agreement": "They agree on its sign, and span 0.51 eV (3% of ωB97M-V's).", "of_which_eV": {"zero-point": -0.1, "spin–orbit": 0.09}, "dissociation_energy_of_IrOF4⁺_into_these_in_ωB97M-V_eV": 4.64}, {"dissociative attachment": "e⁻ + IrOF4 → IrF4⁻ + O", "eV": {"ωB97M-V": -1.88, "PBE0-D3(BJ)": -1.47, "r²SCAN-D4": -0.78, "B2GP-PLYP-D3(BJ)": -1.23, "CCSD(T)": -1.57}, "agreement": "They agree on its sign, and span 1.10 eV (59% of ωB97M-V's).", "of_which_eV": {"zero-point": -0.14, "spin–orbit": -0.15}, "dissociation_energy_of_IrOF4⁻_into_these_in_ωB97M-V_eV": 2.76}, {"dissociative attachment": "e⁻ + IrOF4 → IrF4 + O⁻", "eV": {"ωB97M-V": 0.97, "PBE0-D3(BJ)": 1.24, "r²SCAN-D4": 1.55, "B2GP-PLYP-D3(BJ)": 1.61, "CCSD(T)": 1.35}, "agreement": "They agree on its sign, and span 0.64 eV (66% of ωB97M-V's).", "of_which_eV": {"zero-point": -0.1, "spin–orbit": 0.09}, "dissociation_energy_of_IrOF4⁻_into_these_in_ωB97M-V_eV": 5.61}, {"ion pair": "e⁻ + IrOF4 → IrF4⁻ + O⁺ + e⁻", "eV": {"ωB97M-V": 11.91, "PBE0-D3(BJ)": 12.36, "r²SCAN-D4": 12.9, "B2GP-PLYP-D3(BJ)": 12.41, "CCSD(T)": 11.93}, "agreement": "They agree on its sign, and span 0.99 eV (8% of ωB97M-V's).", "of_which_eV": {"zero-point": -0.14, "spin–orbit": -0.14}}]}, {"parts": [{"species": "IrOF3", "name": "trifluorooxoiridium", "spins": {"IrOF3": "singlet", "IrOF3⁺": "doublet", "IrOF3⁻": "quartet"}, "in_ωB97M-V_eV": {"adiabatic ionisation energy": 11.46, "adiabatic electron affinity": 4.21}}, {"species": "F", "name": "fluorine atom", "spins": {"F": "doublet", "F⁺": "triplet", "F⁻": "singlet"}, "in_ωB97M-V_eV": {"adiabatic ionisation energy": 17.43, "adiabatic electron affinity": 3.34}}], "thresholds": [{"bond dissociation energy at 0 K": "IrOF4 → IrOF3 + F", "eV": {"ωB97M-V": 2.5, "PBE0-D3(BJ)": 2.61, "r²SCAN-D4": 2.9, "B2GP-PLYP-D3(BJ)": 2.43, "CCSD(T)": 2.42}, "agreement": "They agree on its sign, and span 0.48 eV (19% of ωB97M-V's).", "of_which_eV": {"zero-point": -0.07, "spin–orbit": 0.04}}, {"dissociative ionisation": "e⁻ + IrOF4 → IrOF3⁺ + F + 2 e⁻", "eV": {"ωB97M-V": 13.97, "PBE0-D3(BJ)": 13.86, "r²SCAN-D4": 13.95, "B2GP-PLYP-D3(BJ)": 14.06, "CCSD(T)": 13.94}, "agreement": "They agree on its sign, and span 0.20 eV (1% of ωB97M-V's).", "of_which_eV": {"zero-point": -0.08, "spin–orbit": 0.01}, "dissociation_energy_of_IrOF4⁺_into_these_in_ωB97M-V_eV": 2.38}, {"dissociative ionisation": "e⁻ + IrOF4 → IrOF3 + F⁺ + 2 e⁻", "eV": {"ωB97M-V": 19.93, "PBE0-D3(BJ)": 20.04, "r²SCAN-D4": 20.43, "B2GP-PLYP-D3(BJ)": 19.8, "CCSD(T)": 19.75}, "agreement": "They agree on its sign, and span 0.68 eV (3% of ωB97M-V's).", "of_which_eV": {"zero-point": -0.07, "spin–orbit": 0.05}, "dissociation_energy_of_IrOF4⁺_into_these_in_ωB97M-V_eV": 8.34}, {"dissociative attachment": "e⁻ + IrOF4 → IrOF3⁻ + F", "eV": {"ωB97M-V": -1.7, "PBE0-D3(BJ)": -1.51, "r²SCAN-D4": -1.05, "B2GP-PLYP-D3(BJ)": -1.37, "CCSD(T)": -1.59}, "agreement": "They agree on its sign, and span 0.65 eV (38% of ωB97M-V's).", "of_which_eV": {"zero-point": -0.11, "spin–orbit": 0.04}, "dissociation_energy_of_IrOF4⁻_into_these_in_ωB97M-V_eV": 2.94}, {"dissociative attachment": "e⁻ + IrOF4 → IrOF3 + F⁻", "eV": {"ωB97M-V": -0.83, "PBE0-D3(BJ)": -0.61, "r²SCAN-D4": -0.38, "B2GP-PLYP-D3(BJ)": -0.93, "CCSD(T)": -0.92}, "agreement": "They agree on its sign, and span 0.55 eV (66% of ωB97M-V's).", "of_which_eV": {"zero-point": -0.07, "spin–orbit": 0.05}, "dissociation_energy_of_IrOF4⁻_into_these_in_ωB97M-V_eV": 3.81}, {"ion pair": "e⁻ + IrOF4 → IrOF3⁺ + F⁻ + e⁻", "eV": {"ωB97M-V": 10.63, "PBE0-D3(BJ)": 10.64, "r²SCAN-D4": 10.67, "B2GP-PLYP-D3(BJ)": 10.71, "CCSD(T)": 10.6}, "agreement": "They agree on its sign, and span 0.11 eV (1% of ωB97M-V's).", "of_which_eV": {"zero-point": -0.08, "spin–orbit": 0.01}}]}], "notes": ["In ωB97M-V the lowest dissociative ionisation here is e⁻ + IrOF4 → IrOF3⁺ + F + 2 e⁻, at 13.97 eV. It's the lowest in the other methods too.", "In ωB97M-V the lowest dissociative attachment here is e⁻ + IrOF4 → IrF4⁻ + O, at -1.88 eV. Another is lower in PBE0-D3(BJ), r²SCAN-D4, B2GP-PLYP-D3(BJ) and CCSD(T)."]}, "structures": [{"species": "IrOF4", "spin": "doublet", "⟨S²⟩_in_ωB97M-V": 0.76, "spins_relaxed": ["doublet", "quartet"], "electronic_energies_of_other_low_spins_over_this_one_eV": {"quartet": {"ωB97M-V": 0.22, "PBE0-D3(BJ)": 0.1, "r²SCAN-D4": 0.02, "B2GP-PLYP-D3(BJ)": 0.35}}, "starts_relaxed": {"by the learned potential": 22, "by DFT": 10}, "in_ωB97X-D3(BJ)": {"parts": [{"part": "Ir", "count": 1, "Hirshfeld_charge_e": 0.85, "Hirshfeld_spin": 0.5}, {"part": "O", "count": 1, "distances_Å": {"Ir–O": 1.654}, "Hirshfeld_charge_e": -0.08, "Hirshfeld_spin": 0.39}, {"part": "F", "count": 2, "distances_Å": {"Ir–F": 1.9}, "Hirshfeld_charge_e": -0.25, "Hirshfeld_spin": 0.07}, {"part": "F", "count": 2, "distances_Å": {"Ir–F": 1.824}, "Hirshfeld_charge_e": -0.13, "Hirshfeld_spin": -0.01}], "angles_degrees": {"F–Ir–F": [87, 130, 167], "F–Ir–O": [96, 115]}, "zero_point_energy_eV": 0.342, "harmonic_wavenumbers_cm⁻¹": "150 209 224 235 238 286 296 639 661 729 742 1106", "atoms_Å": "Ir 0.000 0.000 0.000; O -0.898 -0.426 -1.323; F -0.631 -1.384 1.138; F 1.643 -0.785 0.100; F 0.862 1.494 -0.797; F -0.805 1.181 1.133"}}, {"species": "IrOF4⁺", "spin": "singlet", "spins_relaxed": ["singlet", "triplet"], "electronic_energies_of_other_low_spins_over_this_one_eV": {"triplet": {"ωB97M-V": 0.57, "PBE0-D3(BJ)": 0.42, "r²SCAN-D4": 0.33, "B2GP-PLYP-D3(BJ)": 1.03}}, "starts_relaxed": {"by the learned potential": 24, "by DFT": 17}, "in_ωB97X-D3(BJ)": {"parts": [{"part": "Ir", "count": 1, "Hirshfeld_charge_e": 1.11}, {"part": "O", "count": 1, "distances_Å": {"Ir–O": 1.608}, "Hirshfeld_charge_e": 0.09}, {"part": "F", "count": 4, "distances_Å": {"Ir–F": 1.814}, "Hirshfeld_charge_e": -0.05}], "angles_degrees": {"F–Ir–F": [83, 139], "F–Ir–O": [110]}, "zero_point_energy_eV": 0.381, "harmonic_wavenumbers_cm⁻¹": "109 258 264 265 328 353 353 715 766 770 770 1200", "atoms_Å": "Ir 0.000 0.000 0.000; O -0.783 -0.495 -1.314; F -0.340 -1.108 1.396; F 1.643 -0.764 0.081; F 0.958 1.498 -0.358; F -1.026 1.153 0.953"}}, {"species": "IrOF4⁻", "spin": "triplet", "⟨S²⟩_in_ωB97M-V": 2.01, "spins_relaxed": ["singlet", "triplet", "quintet"], "electronic_energies_of_other_low_spins_over_this_one_eV": {"singlet": {"ωB97M-V": 0.31, "PBE0-D3(BJ)": 0.29, "r²SCAN-D4": 0.28, "B2GP-PLYP-D3(BJ)": 0.27, "note": "This is a mixture of spins (⟨S²⟩ is 1.00 in ωB97M-V), so the pure singlet's gap may differ much. It's probably about twice as large."}}, "starts_relaxed": {"by the learned potential": 66, "by DFT": 21}, "in_ωB97X-D3(BJ)": {"parts": [{"part": "Ir", "count": 1, "Hirshfeld_charge_e": 0.57, "Hirshfeld_spin": 1.07}, {"part": "O", "count": 1, "distances_Å": {"Ir–O": 1.716}, "Hirshfeld_charge_e": -0.24, "Hirshfeld_spin": 0.75}, {"part": "F", "count": 4, "distances_Å": {"Ir–F": 1.933}, "Hirshfeld_charge_e": -0.33, "Hirshfeld_spin": 0.04}], "angles_degrees": {"F–Ir–F": [89, 162], "F–Ir–O": [99]}, "zero_point_energy_eV": 0.295, "harmonic_wavenumbers_cm⁻¹": "150 153 155 209 220 263 263 574 583 583 607 996", "atoms_Å": "Ir 0.000 0.000 0.000; O -0.813 -0.560 -1.404; F -0.600 -1.338 1.260; F 1.652 -0.987 -0.185; F 0.894 1.540 -0.753; F -1.359 1.189 0.690"}}], "notes_on_the_results": {"doubts": ["ωB97M-V is 0.48 eV from CCSD(T) for the vertical ionisation energy (and over 0.35 eV for 1 threshold), so the main value is unsure.", "CCSD(T) is unsure, since its triples move it by 0.93 eV for e⁻ + IrOF4 → IrF4⁻ + O⁺ + e⁻ (and over 0.6 eV for the vertical ionisation energy and 3 more thresholds).", "The quintet of IrF4⁺ lies too close to its triplet to be sure of its spin.", "The singlet of IrF4⁺ lies too close to its triplet to be sure of its spin.", "The methods disagree on the spin of IrOF3⁻: the doublet is lower in B2GP-PLYP-D3(BJ), by up to 0.24 eV. The relaxed IrOF3⁻ is taken as the quartet in every method.", "In ωB97M-V, IrOF4⁻ at the neutral's structure is a mixture of spins (⟨S²⟩ is 0.28, against 0.00 for a pure singlet), and no energy is corrected for that."]}, "run_times": ["search over shapes, conformers and spins, with the learned potential OrbMol-v2, 2 runs (5 to 6 atoms): 18 to 27 s each on 4 vCPUs (AMD EPYC).", "ωB97X-D3(BJ) relaxations of a neutral species, with its vibrations, and its single points in four functionals and with spin–orbit coupling, and its ions at that structure, its Hartree–Fock orbitals and its dipole in small fields, in PySCF (6 atoms): 989 s on 8 vCPUs (AMD EPYC).", "CCSD(T) in a quadruple-zeta basis, in PySCF, 6 runs (6 atoms): 284 to 2,735 s each on 32 vCPUs (AMD EPYC, Intel Xeon).", "search over the ions' shapes, conformers and spins, with the learned potential OrbMol-v2, 3 runs (5 to 6 atoms): 37 to 41 s each on 4 vCPUs (AMD EPYC).", "ωB97X-D3(BJ) relaxations of a cation, with its vibrations, and its single points in four functionals and with spin–orbit coupling, in PySCF (6 atoms): 1,406 s on 8 vCPUs (Intel Xeon).", "ωB97X-D3(BJ) relaxations of an anion, with its vibrations, and its single points in four functionals and with spin–orbit coupling, in PySCF (6 atoms): 1,643 s on 8 vCPUs (AMD EPYC).", "ωB97X-D3(BJ) relaxations of a neutral species, with its vibrations, and its single points in four functionals and with spin–orbit coupling, and its ions at that structure, its Hartree–Fock orbitals and its dipole in small fields, in PySCF, 4 runs (1 to 5 atoms): 14 to 1,704 s each on 4 vCPUs (AMD EPYC).", "CCSD(T) in a quadruple-zeta basis, in PySCF, 12 runs (5 atoms): 260 to 3,665 s each on 16 vCPUs (AMD EPYC, Intel Xeon).", "ωB97X-D3(BJ) relaxations of a cation, with its vibrations, and its single points in four functionals and with spin–orbit coupling, in PySCF, 4 runs (1 to 5 atoms): 7 to 1,299 s each on 4 vCPUs (AMD EPYC).", "ωB97X-D3(BJ) relaxations of an anion, with its vibrations, and its single points in four functionals and with spin–orbit coupling, in PySCF, 4 runs (1 to 5 atoms): 10 to 2,102 s each on 4 vCPUs (AMD EPYC).", "CCSD(T) in a quadruple-zeta basis, in PySCF, 6 runs (1 atoms): 5 to 10 s each on 4 vCPUs (AMD EPYC).", "a repeat of two charges' ωB97M-V single points, for the orbital between them, in PySCF (6 atoms): 111 s on 8 vCPUs (Intel Xeon)."]}